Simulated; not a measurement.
{"formula": "VFe4Co", "space_group": "P4/mmm", "property": "orbital make-up of the electronic states", "method": {"name": "r²SCAN, with Löwdin's projections of the states", "program": "our DFT code", "known_error": "In our tests on 61 crystals, our DFT code and VASP agreed within 0.05 eV on a centre and 1 point on a share nine times in ten, but another choice of orbitals often changes a share by 10 to 60% of itself, and typically moves a centre by 0.1 eV, or by 0.3 for an early metal's d and 0.7 for a metal's p."}, "notes": ["Our DFT code projects the states on free atoms' orbitals, made orthogonal by Löwdin's method, and our own script averages over energy, so counts and shares are approximate.", "A shell's centre is the mean energy of the middle 80% of its filled states, over all its element's atoms, and its marks are the means around their 10% and 90% points. Its count includes its share of the bonds, so a formally empty shell has one too.", "Energies are from the Fermi level, and states are counted down to −12 eV, or −17 for V 3d. A shell may have gaps between its marks, so its centre is a mean and needn't be a level. Weight in a distant band can pull a mark far out, and the centre too.", "Densities of states are of both spins, and are converged to about 5%, except beside narrow peaks and in dips. Those at the Fermi level are averaged over about 0.1 eV, so beside a steep edge they take in its tail.", "The rest of the states lies in shells that aren't named, such as most elements' outer s, or in no orbital, as between the atoms. Most metals' empty p shells aren't projected on, so their neighbours' counts and shares take in part of that weight.", "The remaining notes are on the crystal's structure and ground state.", "r²SCAN puts the magnetic metals Cr, Fe and Co too low in energy beside many of their compounds, so one that has been made can seem unstable, most of all where that element is among its competing phases.", "r²SCAN can give a metal moments that are too large, or that the real one lacks, and can choose the wrong order."], "values": {"filled_shells": {"V 3d": {"electrons_per_atom": 3.9, "centre_eV": -2.44, "lower_mark_eV": -4.3, "upper_mark_eV": -0.8}, "Fe 3d": {"electrons_per_atom": 6.7, "centre_eV": -2.84, "lower_mark_eV": -4.8, "upper_mark_eV": -1.2}, "Co 3d": {"electrons_per_atom": 7.8, "centre_eV": -2.76, "lower_mark_eV": -4.8, "upper_mark_eV": -1.3}}, "states_at_the_fermi_level_per_eV_per_atom": 0.5, "mean_states_per_eV_per_atom_in_ranges_from_the_fermi_level": {"−1.5 to 0 eV": 0.84, "−0.3 to 0 eV": 0.38, "0 to 0.3 eV": 0.44, "0 to 1.5 eV": 0.88}, "shares_at_the_fermi_level_percent": {"Fe 3d": 59, "V 3d": 14, "Co 3d": 9, "the rest": 17}, "states_at_the_fermi_level_per_eV_per_atom_of_its_element": {"V 3d": 0.43, "Fe 3d": 0.45, "Co 3d": 0.27}}, "structure": {"cell": {"a": 2.882, "c": 8.56}, "sites": [["V", "1a", 0, 0, 0], ["Fe", "2g", 0, 0, 0.3382], ["Fe", "2h", 0.5, 0.5, 0.1693], ["Co", "1d", 0.5, 0.5, 0.5]], "relaxed_in": "r²SCAN", "starting_structure": "a calculated one from the Alexandria database"}, "ground_state": {"method": "r²SCAN", "program": "our DFT code", "energy_above_hull_meV_per_atom": 20, "magnetic_order": "ferrimagnetic"}, "notes_on_the_results": {"notes": ["Within 1.5 eV of the Fermi level the density of states, per eV and atom and averaged over about 0.1 eV, is highest (1.74) at the lower end of that range. Within 1.5 eV of the Fermi level it is lowest (0.33) at −0.25 eV."]}, "run_times": {"this_property": ["Our DFT code, r²SCAN single point with density of states (6 atoms, 576 k-points, 4,232-point k-mesh for the density of states, spin-polarised): 25 s on 16 vCPUs (AMD EPYC)."]}}